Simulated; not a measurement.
{"formula": "ReSbOF9", "space_group": "P2_1/c", "property": "relaxed structure and formation energy", "method": {"name": "r²SCAN+rVV10", "program": "dft", "known_error": "On crystals of molecules or chains in our tests, it missed measured formation enthalpies by 0.07 eV per atom and volumes by 3% on average; but in 131 F-rich crystals, r²SCAN+rVV10, mostly without a U, made every volume smaller than the measured one, by 6% on average. Its competing phases and elements may have used any of our builds. Put on one zero, their energies agreed within 0.13 meV per atom in nine of ten, but about one magnetic run in fifty ended in another state."}, "notes": ["The values with spin–orbit coupling rest on a further run, with no atom moved and the spins started along c. All the others leave it out.", "The hull is built from a list of measured and predicted phases of these elements, in the same method. Most of those were relaxed by a learned potential and then loosely by DFT, which in a few left the potential's cell as it was.", "In our tests the cohesive energies of 22 transition metals missed by 0.4 eV per atom on average, and a compound carries its elements' errors in proportion.", "The cohesive energy is relative to free atoms, and not to free molecules.", "A label such as F1 counts that element's sites, in the structure's order.", "The formation energy is relative to hcp Re, rhombohedral Sb, O₂ molecules and F₂ molecules.", "Our list of phases has no other structure of this formula, so none was compared.", "Without a U, the gap in r²SCAN+rVV10 of a compound with moments on an open d shell can be several times too narrow.", "With spin–orbit coupling a gap in r²SCAN+rVV10 is usually too narrow, so it needn't be nearer the real one than the gap without.", "The magnetic orders were compared without spin–orbit coupling, which is strong on Re, and can change which is lowest.", "r²SCAN+rVV10 can choose the wrong magnetic order, or give one to a crystal that really has none."], "caution": "Some of these results are doubtful; see the notes after them.", "structure": {"cell": {"a": 5.369, "b": 9.815, "c": 12.208, "beta": 98.66}, "sites": [["Re", "4e", 0.1633, 0.0222, 0.2885], ["Sb", "4e", 0.4878, 0.7398, 0.5033], ["O", "4e", -0.0088, 0.156, 0.2472], ["F", "4e", 0.0569, 0.0851, 0.6464], ["F", "4e", 0.113, 0.589, 0.6667], ["F", "4e", 0.226, 0.6648, 0.0527], ["F", "4e", 0.2266, 0.1806, 0.0517], ["F", "4e", 0.2928, 0.5912, 0.4497], ["F", "4e", 0.2948, 0.091, 0.4424], ["F", "4e", 0.3969, 0.1744, 0.8547], ["F", "4e", 0.4104, 0.6527, 0.8679], ["F", "4e", 0.4812, 0.0621, 0.2559]], "relaxed_in": "r²SCAN+rVV10", "before_relaxation": {"source": "a calculated one from the Materials Project", "space_group": "P2_1/c", "cell": {"a": 5.785, "b": 10.48, "c": 12.978, "beta": 99.29}, "sites": [["Re", "4e", 0.1763, 0.0238, 0.2966], ["Sb", "4e", 0.483, 0.7449, 0.5017], ["O", "4e", 0.0177, 0.1519, 0.2525], ["F", "4e", 0.0326, 0.0711, 0.6371], ["F", "4e", 0.1165, 0.5869, 0.6834], ["F", "4e", 0.2399, 0.6696, 0.0549], ["F", "4e", 0.2497, 0.1939, 0.0539], ["F", "4e", 0.296, 0.6072, 0.4446], ["F", "4e", 0.3071, 0.0956, 0.4407], ["F", "4e", 0.4027, 0.1728, 0.8663], ["F", "4e", 0.4065, 0.646, 0.8767], ["F", "4e", 0.4749, 0.0537, 0.2626]]}}, "values": {"formation_energy_eV_per_atom": -2.363, "energy_above_hull_meV_per_atom": 6, "cohesive_energy_eV_per_atom": 4.17, "band_gap_eV": 1.66, "gap_is_direct": true, "least_direct_gap_eV": 1.66, "density_g_per_cm3": 5.17, "volume_Å3_per_atom": 13.25, "magnetic_order": "antiferromagnetic", "kind_of_order_is_decided_in_this_method": false, "net_moment_μB_per_formula_unit": 0.0, "formation_energy_with_spin_orbit_eV_per_atom": -2.354, "band_gap_with_spin_orbit_eV": 1.54, "dimensions_of_bonding": 0, "is_polar": false, "nearest_neighbours_Å": {"Re–O": 1.64, "Re–F": 1.83, "Sb–F": 1.86}, "neighbours": {"Re": "1 O at 1.64 Å and 5 F (4 at 1.83 to 2.02 and 1 at 2.29 Å) [ReOF₅ octahedron, uneven bonds, angles 76 to 105°]", "Sb": "6 F (4 at 1.86, 1 at 1.95 and 1 at 2.08 Å) [SbF₆ octahedron, uneven bonds, angles 83 to 99°]", "O": "1 Re at 1.64 Å", "F1, F2 and F9": "1 Re at 1.83 to 1.85 Å", "F3, F4, F5 and F7": "1 Sb at 1.86 Å", "F6": "1 Re at 2.02 Å and 1 Sb at 2.08 Å (Re–F–Sb 132°)", "F8": "1 Sb at 1.95 Å and 1 Re at 2.29 Å (Sb–F–Re 143°)"}, "shortest_distances_of_other_pairs_Å": {"Re–Sb": 3.74}, "lowest_mixture_of_other_formulas": [{"formula": "ReSbO2F8", "space_group": "P2_1/c", "share_of_atoms": 0.5, "formation_energy_eV_per_atom": -2.321, "structure_is_from": "the Materials Project"}, {"formula": "ReF6", "space_group": "Pnma", "share_of_atoms": 0.292, "formation_energy_eV_per_atom": -2.356, "structure_is_from": "the Materials Project"}, {"formula": "SbF4", "space_group": "P2_1/c", "share_of_atoms": 0.208, "formation_energy_eV_per_atom": -2.503, "structure_is_from": "the Materials Project"}], "energy_above_that_mixture_meV_per_atom": 6}, "measured": ["Measured: volume 14.71 Å³/atom (diffraction)."], "notes_on_the_results": {"notes": ["DFT reaches this structure both by itself and after a learned potential has taken the relaxation's first steps. No distortion of lower symmetry was looked for, except any that an order of spins or orbitals brings, so the crystal may be unstable against one.", "The lowest orders that were compared lie within 1 meV per magnetic atom of each other, so in this method the crystal would order only below about 10 K, if at all, unless other pairs of spins couple more strongly.", "Through its 1 O and 5 F, Re shares corners with 2 Sb. Through its 6 F, Sb shares corners with 2 Re.", "The strongest bonds, judged by their lengths, form separate Re₂Sb₂O₂F₁₈ groups, and the shortest contact between those is O–F at 2.72 Å.", "The relaxed crystal is itself among the listed phases, one from the Materials Project, and the Materials Project or the COD lists a sample in its space group.", "The magnetic order is undecided, since the lowest states are too close to rank with confidence.", "The band gap is direct, at Γ. The valence bands are as high at the zone-boundary point k = (0.5, 0, 0), to within 0.01 eV. Here k is in the reciprocal axes of the conventional cell.", "Its band edges weren't searched for again with spin–orbit coupling, so its gap with that may be too wide."]}, "run_times": {"relaxation_and_ground_state": ["The learned potential PET-MAD, first guess at the structure, which DFT may not use (48 atoms): 11 s on 4 vCPUs (Intel Xeon).", "r²SCAN+rVV10 single point, 29 runs: from 11 s (48 atoms, 24 k-points, spin-polarised, light settings) to 75 s (96 atoms, 24 k-points, spin-polarised, light settings) on 16 vCPUs, summing to 17 min.", "r²SCAN+rVV10 relaxation, 8 runs (spin-polarised): from 22 s (48 atoms, 12 k-points, 2 steps) to 3.0 min (48 atoms, 72 k-points, 2 steps) on 16 vCPUs, summing to 11 min.", "r²SCAN+rVV10 single point with band energies, 3 runs (48 atoms, spin-polarised): from 37 s (12 k-points, bands at 12 k-points) to 3.9 min (72 k-points, bands at 53 k-points) on 16 vCPUs (Intel Xeon), summing to 6.8 min.", "r²SCAN+rVV10+SOC single point with band energies (48 atoms, 12 k-points, bands at 12 k-points): 83 s on 16 vCPUs (Intel Xeon).", "Together these used 9.6 vCPU-hours."]}}